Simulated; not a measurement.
{"formula": "BaLa2Ta2N6", "space_group": "I4/mmm", "property": "band gap", "method": {"name": "HSE06, without phonons or spin–orbit coupling, but for the values that name the coupling", "program": "dft"}, "notes": ["The change that spin–orbit coupling makes to the gap is from HSE06 made self-consistent with it.", "Coordinates of k are in the reciprocal axes of the conventional cell."], "caution": "The crystal's structure or ground state is in some doubt; see the notes after the results.", "structure": {"cell": {"a": 4.103, "c": 21.107}, "sites": [["Ba", "2a", 0, 0, 0], ["La", "4e", 0, 0, 0.1812], ["Ta", "4e", 0, 0, 0.3895], ["N", "4e", 0, 0, 0.2997], ["N", "8g", 0, 0.5, 0.0963]], "relaxed_in": "r²SCAN", "starting_structure": "a calculated one, made by putting other elements into a structure from the Materials Project or the Crystallography Open Database and relaxing it with the learned potential PET-OMat"}, "values": {"band_gap_eV": 0.49, "gap_type": "direct", "valence_top_at": "zone-boundary point k = (0.5, 0.5, 0)", "conduction_bottom_at": "zone-boundary point k = (0.5, 0.5, 0)", "least_direct_gap_eV": 0.49, "band_gap_with_spin_orbit_eV": 0.48, "least_direct_gap_with_spin_orbit_eV": 0.48}, "ground_state": {"method": "r²SCAN", "program": "dft", "energy_above_hull_meV_per_atom": 25, "band_gap_eV": 0.0, "band_gap_with_spin_orbit_eV": 0.0, "magnetic_order": "none"}, "notes_on_the_results": {"notes": ["The valence bands are as high at the zone-boundary point k = (0.5, 0.5, 0.5), to within 0.01 eV.", "The remaining notes are on the crystal's structure and ground state.", "The ground state's bands, in r²SCAN, touch or overlap only slightly, and that functional can close a real gap."], "on_the_method": {"known_error": "In our tests on 27 semiconductors to which it gave under 1 eV, HSE06 missed the measured gap by 0.2 eV on average."}}, "run_times": {"this_property": ["HSE06 single point with band energies, 4 runs (11 atoms, 147 k-points): from 27 s (bands at 7 k-points) to 38 s (bands at 4 k-points) on 16 vCPUs (AMD EPYC), summing to 2.1 min.", "HSE06 single point (11 atoms, 147 k-points): 40 s on 16 vCPUs (AMD EPYC).", "HSE06+SOC single point with band energies, 4 runs (11 atoms, 147 k-points): from 2.4 min (bands at 5 k-points) to 3.2 min (bands at 4 k-points) on 32 vCPUs (AMD EPYC), summing to 11 min.", "Together these used 6.8 vCPU-hours."]}}